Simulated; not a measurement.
{"formula": "Nb5Ir4Zn", "space_group": "P4/mmm", "property": "plasma frequency and Fermi velocity", "method": {"name": "r²SCAN", "program": "The DFT code and BoltzTraP2 26.3.1", "known_error": "In our tests on 28 metals, its plasma frequencies missed the measured ones by 13% in the median and were mostly too high, most of all in the magnets Fe and FeSn, at 1.7 and 2.6 times the measured."}, "notes": ["BoltzTraP2 interpolated the bands from 338 irreducible k-points. The sums over the Fermi surface are at 300 K, without spin–orbit coupling. The plasma frequency is Drude's, unscreened. All electrons are taken to have one mean free path λ, which isn't calculated. Correlations that make electrons heavier are left out."], "structure": {"cell": {"a": 2.861, "c": 19.398}, "sites": [["Nb", "1a", 0, 0, 0], ["Nb", "2g", 0, 0, 0.1997], ["Nb", "2g", 0, 0, 0.3976], ["Ir", "2h", 0.5, 0.5, 0.0991], ["Ir", "2h", 0.5, 0.5, 0.2992], ["Zn", "1d", 0.5, 0.5, 0.5]], "relaxed_in": "r²SCAN", "starting_structure": "a calculated one from the Alexandria database"}, "values": {"plasma_frequency_eV": 6.09, "rms_fermi_velocity_1e5_m_per_s": 5.33, "resistivity_times_mean_free_path_1e-16_ohm_m2": 7.52, "lowest_plasma_frequency_eV": 4.27, "highest_plasma_frequency_eV": 6.82, "resistivity_times_mean_free_path_along_best_axis_1e-16_ohm_m2": 6.03, "resistivity_times_mean_free_path_along_worst_axis_1e-16_ohm_m2": 14.9}, "ground_state": {"method": "r²SCAN", "program": "dft", "energy_above_hull_meV_per_atom": 61, "magnetic_order": "none"}, "notes_on_the_results": {"notes": ["The plasma frequency is 6.82 eV in the ab plane and 4.27 along c, with a root mean square of 6.09. On their own k-mesh, these sums have 0.79 states per eV and atom at the Fermi level.", "The resistivity times λ is 6.03 × 10⁻¹⁶ Ω m² in the ab plane and 14.9 along c, with a harmonic mean of 7.52."]}, "run_times": {"this_property": ["r²SCAN single point with band energies (10 atoms, 288 k-points, bands at 70 k-points): 19 s on 4 vCPUs (AMD EPYC).", "r²SCAN single point with band energies, 4 runs (10 atoms, 288 k-points): from 11 s (bands at 155 k-points) to 19 s (bands at 320 k-points) on 16 vCPUs (AMD EPYC), summing to 64 s.", "BoltzTraP2, band interpolation and Boltzmann transport, 3 runs (10 atoms, 14 bands): from 9 s (70 irreducible k-points) to 11 s (338 irreducible k-points) on 4 vCPUs (AMD EPYC), summing to 30 s.", "Together these used 20 vCPU-minutes."]}}